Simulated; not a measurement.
{"series": "The residual resistivity of metals with Si on sites of the host, about 12 for each 100 of all the crystal's sites", "what_changes": "the host", "about": "These values are gathered from the members' own records, and the series may have further members that aren't given here. A pair of members is compared in the methods that have both. The methods disagree on it if two put it in opposite orders, each by more than any stated margin, and it's otherwise too close to tell if one is within that margin. Signs are counted likewise. A percentage is null where the mean size is within the margin. Agreement between methods doesn't show that they're right.", "quantities": [{"quantity": "the residual resistivity, in µΩ·cm", "methods_and_checks": ["The Kubo–Greenwood formula on plane-wave DFT in VASP, with our own extrapolation from an added scattering rate η to none, in three random supercells of about 200 sites, with their atoms at rest after relaxations by a learned potential and then PBEsol. The cells' scatter leaves a value unsure by several per cent or more, in all the methods alike, so close members' order is unsure. We didn't calculate whether a crystal would hold so much disorder. We compared about 680 of our results with about 3 defects for each 100 sites, in PBEsol, with the dilute limit by another method and program, which they needn't match exactly. In hosts with ample carriers, about 530 defects with no spin gave a median of 0.99 times that limit, with four fifths between 0.78 and 1.22 times, and all between 0.3 and 2.5. Another 70 weak scatterers, whose limit is under 5 µΩ·cm, gave 0.8 to 2.3 times, and 34 that were run with spin 0.2 to 1.9. In semimetals and other hosts with few carriers, 46 gave 0.1 to 3.3 times. That leaves out the cases that we call unresolved and ten whose guests lay in another place, and no larger amount was compared. The functionals share these errors, so their spread is no bound on them. This method narrowly passed its lab check on crystals. r²SCAN (or PBEsol, for three with moments) was off by a factor of 1.32 on average, where our limit for passing is 1.35, against the measured residual resistivities of 21 crystals with 2 to 26% of vacancies or solutes. It gave 0.6 to 1.3 times the measured value, but 3.5 times for one nitride whose perfect crystal is unstable. It put in the right order all ten pairs that differ only in amount, and whose measured values differ by over 20%. None had interstitials or exchanged atoms, and none was of NiAl, TiN, Ru, Mo, Rh or Ir."], "members": [{"member": "Cu (fcc), with 12.0 for each 100 of all its sites", "r²SCAN": 28.5, "PBEsol": 26.8, "LDA": 26.7}, {"member": "Al (fcc), with 12.0 for each 100 of all its sites", "r²SCAN": 5.6, "PBEsol": 4.9, "LDA": 4.7}, {"member": "Co (hcp), with 12.0 for each 100 of all its sites", "note": "Its moments began parallel, and its electrons' spins never flip. Unaligned moments or spin–orbit coupling could raise the value. r²SCAN tends to overestimate metals' moments.", "PBEsol": 44.8, "r²SCAN": 54.6, "LDA": 46.4}, {"member": "Ir (fcc), with 12.0 for each 100 of all its sites", "r²SCAN": 59.0, "PBEsol": 57.2, "LDA": 56.5}, {"member": "Mo (bcc), with 12.0 for each 100 of all its sites", "r²SCAN": 92.4, "PBEsol": 87.6, "LDA": 86.1}, {"member": "Rh (fcc), with 12.0 for each 100 of all its sites", "r²SCAN": 45.2, "PBEsol": 44.5, "LDA": 44.3}, {"member": "Ru (hcp), with 12.0 for each 100 of all its sites", "r²SCAN": 74.1, "PBEsol": 73.3, "LDA": 72.6}, {"member": "Ta (bcc), with 12.0 for each 100 of all its sites", "r²SCAN": 68.4, "PBEsol": 65.8, "LDA": 64.7}, {"member": "Ti (hcp), with 12.0 for each 100 of all its sites", "r²SCAN": 161.0, "PBEsol": 148.0, "LDA": 145.0}, {"member": "W (bcc), with 12.0 for each 100 of all its sites", "note": "Spin–orbit coupling, which these values lack, raised the resistivity of a lone defect of their sort by 50% in our other runs.", "r²SCAN": 122.0, "PBEsol": 117.0, "LDA": 114.0}], "agreement": {"margin": 2.0, "all methods": {"on_each_member's_sign": {"agree": 10, "disagree": 0}, "on_each_pair's_order": {"agree": 44, "disagree": 0, "too_close_to_tell": 1}}, "PBEsol against r²SCAN": {"on_each_member's_sign": {"agree": 10, "disagree": 0}, "on_each_pair's_order": {"agree": 44, "disagree": 0, "too_close_to_tell": 1}, "mean_difference": -4.09, "mean_absolute_difference_as_percent_of_the_mean_size": 5.8, "mean_absolute_difference_in_changes_between_members_as_percent_of_their_mean_size": 8.7}, "LDA against r²SCAN": {"on_each_member's_sign": {"agree": 10, "disagree": 0}, "on_each_pair's_order": {"agree": 45, "disagree": 0}, "mean_difference": -4.98, "mean_absolute_difference_as_percent_of_the_mean_size": 7.0, "mean_absolute_difference_in_changes_between_members_as_percent_of_their_mean_size": 9.9}}}]}